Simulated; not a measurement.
{"formula": "C4H9B5La2O15", "space_group": "Cc", "property": "spin–orbit splittings at the band edges", "method": {"name": "r²SCAN with spin–orbit coupling", "program": "dft", "known_error": "In our tests on 11 semiconductors with no atom heavier than tellurium, r²SCAN's split-off energies were typically 5% under the measured ones (in Carrier and Wei, arXiv:cond-mat/0403409), while its gaps are usually too narrow, and its spin splittings have had only one test against measurement (Sakano et al., arXiv:1205.3005)."}, "notes": ["The bands, and so the gap, were made self-consistent with spin–orbit coupling, with no atom moved.", "Coordinates of k are in the reciprocal axes of the conventional cell.", "The remaining notes are on the crystal's structure and ground state.", "The gap in r²SCAN+rVV10 is typically 20 to 30% too narrow, by our tests."], "values": {"r²SCAN_gap_without_the_coupling_eV": 5.15, "r²SCAN_gap_with_the_coupling_eV": 5.15, "valence_top_at": "near k = (0.03, 0.31, 0)", "conduction_bottom_at": "near k = (0.06, 0.06, −0.42)", "valence_spin_splitting_meV": 5, "valence_spin_splitting_coefficient_α_eV_Å": "under 0.05", "conduction_spin_splitting_meV": 9}, "structure": {"cell": {"a": 10.651, "b": 19.96, "c": 6.47, "beta": 90.55}, "sites": [["La", "4a", 0.0085, 0.0686, -0.001], ["La", "4a", 0.2356, 0.2667, 0.3295], ["H", "4a", 0.0846, 0.4212, 0.0905], ["H", "4a", 0.1464, 0.5009, 0.0187], ["H", "4a", 0.202, 0.4272, 0.8986], ["H", "4a", 0.2769, 0.051, 0.4747], ["H", "4a", 0.3112, 0.0629, 0.7004], ["H", "4a", 0.39, 0.1493, 0.5185], ["H", "4a", 0.4632, 0.1692, 1.0644], ["H", "4a", 0.4708, 0.0901, 0.9317], ["H", "4a", 0.4613, 0.0932, 0.2047], ["B", "4a", -0.002, 0.2584, 0.0343], ["B", "4a", 0.0042, 0.1938, 0.6928], ["B", "4a", 0.0282, 0.0966, 0.455], ["B", "4a", 0.1767, 0.2725, 0.7978], ["B", "4a", 0.4097, 0.2999, 0.8442], ["C", "4a", 0.1684, 0.4482, 0.0444], ["C", "4a", 0.2726, 0.4419, 0.2002], ["C", "4a", 0.2904, 0.1145, 0.0512], ["C", "4a", 0.4311, 0.1175, 0.0611], ["O", "4a", 0.0016, 0.2458, 0.2533], ["O", "4a", 0.0447, 0.1241, 0.6496], ["O", "4a", 0.0803, 0.0392, 0.3904], ["O", "4a", 0.1113, 0.238, 0.6485], ["O", "4a", 0.1267, 0.2849, 0.9865], ["O", "4a", 0.2223, 0.1557, 0.1487], ["O", "4a", 0.2403, 0.0684, 0.9449], ["O", "4a", 0.2707, 0.3957, 0.3352], ["O", "4a", 0.2896, 0.295, 0.7328], ["O", "4a", 0.3449, 0.068, 0.561], ["O", "4a", 0.3634, 0.483, 0.1957], ["O", "4a", 0.3968, 0.2875, 0.0647], ["O", "4a", 0.4004, 0.1954, 0.4655], ["O", "4a", 0.4525, 0.3697, 0.8143], ["O", "4a", 0.4726, 0.3033, 0.4115]], "relaxed_in": "r²SCAN+rVV10", "starting_structure": "a measured one from the Crystallography Open Database"}, "ground_state": {"method": "r²SCAN+rVV10", "program": "dft", "energy_above_hull_meV_per_atom": 41, "magnetic_order": "none"}, "notes_on_the_results": {"notes": ["Without the coupling, neither edge is a threefold level that lies clear of the other bands, so no split-off energy is given.", "Spins at the valence edge: the band's two branches lie 5.5 meV apart. The edge lies 0.098 Å⁻¹ from Γ, where time reversal makes them meet, and 1.2 meV higher than the band there. Near Γ they have no splitting that is linear in k, or one with a coefficient under 0.05 eV Å. The fit gives about 0.042, which is too small to be resolved here.", "Spins at the conduction edge: the band's two branches lie 8.7 meV apart. The edge lies 0.089 Å⁻¹ from the zone-boundary point k = (0, 0, 0.5), where time reversal makes them meet, and 6.2 meV lower than the band there. The mean of the two branches is lower at the edge too, and without the coupling the edge already lies 0.10 Å⁻¹ from that point. So it has been moved by something besides the splitting, and no linear coefficient describes it. Close to that point the band's branches part by 2αk, with α of 0.16 eV Å roughly along [0 0 1] and next to nothing across it, which doesn't count as the edge's."]}, "run_times": {"this_property": ["r²SCAN single point, 2 runs (70 atoms): 12 s (16 k-points) and 32 s (60 k-points) on 16 vCPUs (AMD EPYC).", "r²SCAN single point with band energies, 2 runs (70 atoms, 16 k-points): 35 s (bands at 35 k-points) and 44 s (bands at 61 k-points) on 16 vCPUs (AMD EPYC).", "r²SCAN+SOC single point with band energies (70 atoms, 16 k-points, with a search for the band edges over many further k-points): 5.2 min on 16 vCPUs (AMD EPYC).", "Together these used 1.9 vCPU-hours."]}}